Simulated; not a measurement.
{"formula": "RbK2Cu3P2", "space_group": "R-3m", "property": "refractive index and optical absorption", "method": {"name": "r²SCAN by independent particles, moved to HSE06's gap, without excitons, local fields, phonons or spin–orbit coupling", "program": "dft", "known_error": "In our tests on 54 crystals with direct gaps over 1.2 eV, it missed the refractive index measured below the gap by 3% on average, while Abbe numbers were about a quarter too high, and absorption near the edge was often only half the measured."}, "notes": ["The onsets share the error of HSE06's gap. In our tests on 80 compounds of Cu or Ag, HSE06 missed the measured gap by 0.35 eV on average, and was usually too narrow.", "Coordinates of k are in the reciprocal axes of the conventional cell.", "The remaining notes are on the crystal's structure and ground state.", "The gap in r²SCAN is typically 20 to 30% too narrow, by our tests."], "caution": "Some of these results are doubtful; see the notes after them.", "values": {"refractive_index_at_long_wavelengths": 2.58, "electronic_permittivity": 6.63, "refractive_index_at_589_nm": 3.22, "refractive_index_at_589_nm_by_polarisation": {"across c": 3.44, "along c": 2.7}, "birefringence_at_long_wavelengths": 0.218, "birefringence_at_589_nm": 0.745, "abbe_number": null, "onset_of_direct_absorption_at_1_per_μm_eV": 2.1, "onset_above_band_gap_eV": 0.02, "onset_of_direct_absorption_at_10_per_μm_eV": 2.45, "direct_absorption_at_589_nm_per_μm": 1.2, "efficiency_of_an_ideal_solar_cell_0.5_μm_thick_by_direct_absorption_percent": 20.3}, "structure": {"cell": {"a": 5.714, "c": 20.111}, "sites": [["Rb", "3a", 0, 0, 0], ["K", "6c", 0, 0, 0.4089], ["Cu", "9d", 0.5, 0, 0.5], ["P", "6c", 0, 0, 0.2416]], "relaxed_in": "r²SCAN", "starting_structure": "a calculated one, made by putting other elements into a structure from the Materials Project or the Crystallography Open Database and relaxing it with the learned potential PET-OMat"}, "ground_state": {"method": "r²SCAN", "program": "dft", "energy_above_hull_meV_per_atom": 0, "magnetic_order": "none"}, "notes_on_the_results": {"notes": ["Every transition is moved up by 0.57 eV, which makes the least direct gap 2.08 eV, as in HSE06. That is also its band gap.", "The transition across r²SCAN's least direct gap, at the zone-boundary point k = (0, 0, 1.5), is allowed: its Kane energy 2|p|²/m is 2.08 eV, as a mean over polarisations (3.1 across c and 0.00 along c). That is summed over the 2 transitions within about 0.03 eV of the lowest.", "Some polarisation reaches 1 per μm at 2.09 eV, and at 2.57 eV all of them do, a spread of 0.49 eV. By axis, it is first reached at 2.09 eV across c and 2.57 eV along c.", "Up to 9 eV, the mean ε₂, smoothed by 0.1 eV, has peaks of 7.9 at 2.9 eV, 7.6 at 3.5 eV, 8.8 at 4.4 eV and 5.0 at 6.8 eV.", "Light of 589 nm lies above the direct gap, so the index there is the real part of a complex one, which we haven't tested and which can change fast with the wavelength. The mean index rises by 0.6490 from 656 to 486 nm, for an Abbe number of 3.4, which doesn't count, since the crystal absorbs at or near those wavelengths.", "Sunlight (AM1.5G) offers 12.9 mA/cm² above the band gap of 2.08 eV, of which a film 500 nm thick on a mirror, with no reflection at its front, absorbs 12.4. With only the radiative loss of a perfect absorber with that gap, a film's efficiency would be 20.3%."]}, "run_times": {"this_property": ["HSE06 single point with band energies (8 atoms, 108 k-points, bands at 1 k-point): 17 s on 16 vCPUs (AMD EPYC).", "r²SCAN single point with independent-particle optics (8 atoms, 108 k-points, 83 bands, k·p interpolation between the k-points): 26 s on 4 vCPUs (AMD EPYC).", "r²SCAN single point with independent-particle optics (8 atoms, 108 k-points, 1 k-point for the optics, 15 empty bands): 9 s on 4 vCPUs (AMD EPYC).", "Together these used 6.9 vCPU-minutes."]}}